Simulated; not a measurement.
{"material": "amorphous Ge₄₀Sb₈Te₅₂", "family": "selector and phase-change alloys", "design": {"base": "Te", "second": "Ge", "second_percent": 40, "third": "Sb", "third_percent": 8, "fourth": null, "fourth_percent": 0}, "nominal_atomic_percent": {"Ge": 40.0, "Sb": 8.0, "Te": 52.0}, "method": "One cell of this glass, which learned potentials quenched from the melt and DFT then relaxed. One cell's values scatter about the glass's. The melts were cooled under a load, which was chosen to bring six trial glasses near their measured densities. So fast a quench leaves more disorder than a real glass has, and the composition may really crystallise or unmix. VASP then calculated the cells in r²SCAN+rVV10 at one k-point, without spin. A cell counts as relaxed if no force is over 0.15 eV/Å. A learned potential proposes how the ions follow a strain or a field, and directions in which it slides are pinned. That can leave one cell's modulus a fifth too high. The moduli are Voigt's averages, an upper bound. Neighbours are counted within 0.4 Å of the sum of their covalent radii but not across four-membered rings, and their means are over the atoms. The mean bond length averages each kind of bond's median. The formation energy is from the elements' crystals and molecules, whose runs had their own cutoff and k-meshes, with no correction. The electrons' responses are plain r²SCAN's. The spectrum is of independent electrons on a finer mesh, with the empty bands raised by HSE06's shift. Tauc's line is fitted where α is 100,000 to 400,000 per cm. The index is at 1550 nm, from that spectrum alone. The index leaves out the defects' absorption, below the Tauc gap or under 0.25 eV in r²SCAN. A nearly gapless cell's index can be a fifth from the others'.", "check_against_measurements": {"summary": "Against measurements on chalcogenide films and glasses, this method's mean error, and its root-mean-square error in a change, were: density 3% low and 4% (32 cases, and 1 with no value); Young's modulus 14% low and 20% (32 cases); index 7% high and 11% (18 cases); dielectric constant κ 4% high and 24% (8 cases, and 2 with no value); Tauc gap 22% low and 29% (27 cases). Over amorphous materials of all sorts, they were 1% high and 2% for 50 bond lengths, and 1% high and 13% for 53 coordination numbers. Between like materials the Tauc gap did no better than predicting no change. There were too few cases to judge dielectric constant κ. No formation energy or thermal conductivity was compared.", "properties": {"density": {"bar": "met", "least_change_taken_as_resolved": "10%"}, "Young's modulus": {"bar": "missed, with an error in a change of 20%, against a bar of 13% and 44% for predicting no change", "least_change_taken_as_resolved": "22%"}, "refractive index": {"bar": "missed, with an error in a change of 11%, against a bar of 3.5% and 22% for predicting no change", "least_change_taken_as_resolved": "13%"}, "mean bond length": {"bar": "missed, with an error in a change of 2.7% among films, against a bar of 2% and 22% for predicting no change", "least_change_taken_as_resolved": "4%"}, "mean coordination number": {"bar": "missed, with an error in a change of 13% (15% among films), against a bar of 10% and 69% for predicting no change", "least_change_taken_as_resolved": "17%"}}, "failed": {"Tauc gap, between like materials": "an error in a change of 29%, against a bar of 9% and 24% for predicting no change"}}, "atoms_in_the_cell": {"Ge": 40, "Sb": 8, "Te": 52}, "density_g_per_cm3": 5.671, "youngs_modulus_gpa": 31.322, "mean_coordination": 2.94, "mean_bond_length_angstrom": 2.765, "formation_energy_ev_per_atom": 0.059, "refractive_index": 5.01, "tauc_gap_ev": 0.368, "bulk_modulus_gpa": 23.601, "shear_modulus_gpa": 12.247, "hse06_gap_between_levels_at_gamma_ev": 0.345, "failures": ["It gave no response to a field. Its gap in r²SCAN is under 0.25 eV, which is too narrow for a finite field."], "structure_from_the_learned_potential": {"cubic_cell_side_angstrom": 14.443, "positions_angstrom": {"Ge": [[6.77, 10.187, 13.029], [3.422, 1.774, 9.119], [8.565, 5.668, 5.574], [7.846, 13.343, 0.387], [10.53, 6.573, 1.623], [14.092, 8.013, 11.137], [3.088, 8.282, 12.142], [6.915, 2.324, 7.818], [1.786, 1.857, 12.826], [3.459, 5.704, 0.374], [4.007, 8.973, 8.107], [0.347, 1.549, 3.744], [10.998, 0.32, 2.796], [11.199, 11.65, 12.227], [8.879, 10.099, 4.985], [7.347, 4.839, 13.681], [10.762, 6.685, 12.339], [13.977, 1.77, 9.736], [5.513, 2.993, 9.67], [10.205, 13.216, 6.457], [8.62, 11.398, 9.241], [10.649, 11.319, 1.549], [6.292, 12.513, 9.099], [2.297, 7.74, 2.223], [11.955, 3.947, 4.089], [0.706, 5.309, 4.916], [6.679, 1.017, 1.415], [9.221, 9.802, 7.454], [4.92, 10.261, 3.517], [13.953, 13.82, 4.979], [10.465, 6.563, 8.836], [14.368, 9.485, 14.227], [13.033, 11.94, 8.75], [6.229, 13.793, 4.809], [6.422, 3.069, 11.998], [13.364, 14.165, 0.1], [11.034, 3.289, 11.191], [4.374, 13.581, 12.584], [6.478, 6.945, 2.128], [0.991, 9.966, 5.447]], "Sb": [[5.511, 3.403, 5.894], [2.975, 11.952, 14.284], [9.169, 2.935, 0.141], [12.8, 8.095, 5.397], [1.202, 10.729, 12.229], [6.896, 7.718, 10.592], [2.725, 2.434, 2.63], [2.904, 12.75, 7.247]], "Te": [[1.603, 10.347, 8.137], [11.608, 9.019, 8.213], [3.517, 1.429, 6.429], [10.426, 13.562, 14.026], [0.542, 6.838, 6.959], [0.087, 14.213, 8.065], [3.22, 8.51, 4.806], [4.854, 5.115, 8.349], [14.251, 3.085, 5.819], [4.698, 1.609, 13.469], [12.879, 2.193, 1.978], [13.462, 6.197, 3.059], [13.295, 1.822, 12.267], [1.909, 7.135, 10.068], [4.602, 6.015, 12.424], [8.945, 9.67, 11.302], [6.905, 12.868, 12.326], [0.216, 6.993, 13.616], [8.694, 1.643, 11.995], [5.566, 4.34, 1.395], [1.632, 14.387, 0.501], [9.018, 3.735, 7.484], [11.743, 9.597, 14.166], [7.471, 1.604, 4.028], [4.727, 9.925, 10.584], [2.977, 13.867, 10.354], [4.636, 8.761, 1.159], [0.915, 10.169, 2.048], [8.287, 7.337, 0.138], [12.603, 5.796, 10.398], [7.849, 10.774, 1.046], [7.522, 7.81, 7.814], [10.651, 9.037, 3.425], [12.513, 11.606, 6.059], [3.076, 4.956, 3.938], [8.743, 5.358, 11.082], [7.594, 14.303, 7.466], [11.71, 2.408, 8.698], [6.847, 8.571, 4.474], [1.478, 3.737, 0.389], [11.353, 0.966, 5.391], [13.689, 12.753, 12.039], [4.953, 13.63, 2.217], [5.348, 11.143, 6.884], [10.601, 13.116, 9.578], [2.013, 12.411, 4.552], [8.691, 12.554, 4.122], [12.932, 12.8, 2.579], [11.416, 4.669, 14.077], [11.23, 5.81, 6.255], [9.298, 4.608, 3.017], [1.522, 3.475, 9.67]]}}, "structure_relaxed_by_dft": {"cubic_cell_side_angstrom": 14.548, "positions_angstrom": {"Ge": [[6.567, 10.301, 12.848], [3.481, 1.802, 9.137], [8.761, 5.767, 5.504], [7.918, 13.356, 0.049], [10.747, 6.578, 1.651], [14.136, 8.164, 11.414], [3.334, 8.432, 12.302], [6.84, 2.451, 7.824], [1.928, 2.099, 12.873], [3.564, 5.979, 0.569], [2.917, 8.098, 8.29], [0.454, 1.527, 3.759], [11.159, 0.323, 2.732], [11.351, 11.485, 11.944], [8.899, 10.115, 4.949], [7.492, 4.953, 13.693], [10.716, 6.786, 12.452], [13.998, 1.753, 9.788], [5.536, 3.085, 9.817], [10.28, 13.211, 6.388], [8.609, 11.483, 9.266], [10.796, 11.437, 1.291], [6.366, 12.691, 8.98], [2.353, 7.901, 2.361], [12.21, 3.98, 4.056], [0.718, 5.354, 5.175], [6.806, 0.869, 1.471], [9.239, 9.902, 7.462], [4.827, 10.405, 3.784], [14.006, 13.867, 5.019], [10.426, 6.671, 8.829], [14.491, 9.567, 14.441], [13.079, 12.035, 8.849], [6.464, 13.798, 5.053], [6.52, 2.997, 12.204], [13.459, 14.449, 14.522], [11.011, 3.357, 11.292], [4.369, 13.817, 12.611], [6.535, 7.551, 1.837], [0.88, 10.105, 5.511]], "Sb": [[5.544, 3.046, 5.571], [3.014, 12.256, 14.389], [9.273, 2.976, 0.235], [12.739, 8.183, 5.494], [1.268, 10.835, 12.44], [6.608, 7.413, 10.326], [2.784, 2.614, 2.808], [3.143, 12.582, 7.362]], "Te": [[1.391, 10.382, 8.272], [11.607, 9.101, 8.34], [3.599, 1.154, 6.46], [10.507, 13.413, 13.776], [0.385, 6.835, 7.289], [0.073, 14.289, 8.163], [3.163, 8.551, 4.939], [4.952, 5.414, 8.76], [14.367, 3.037, 5.856], [4.874, 1.592, 13.814], [13.05, 2.283, 1.986], [13.622, 6.284, 3.222], [13.695, 2.017, 12.414], [1.874, 6.992, 10.569], [4.977, 6.165, 12.723], [8.76, 9.698, 11.276], [6.802, 12.955, 12.102], [0.226, 7.053, 13.83], [8.837, 1.588, 12.169], [5.834, 4.99, 1.824], [1.63, 0.13, 0.43], [8.991, 3.819, 7.41], [11.881, 9.559, 14.181], [7.618, 1.622, 4.166], [4.721, 9.618, 10.244], [2.739, 14.201, 10.565], [4.541, 9.173, 1.153], [0.744, 10.139, 2.276], [8.533, 7.463, 0.047], [12.586, 6.025, 10.568], [7.929, 10.772, 0.763], [7.723, 7.763, 7.652], [10.688, 9.0, 3.414], [12.59, 11.646, 6.142], [3.1, 5.058, 4.208], [8.842, 5.263, 11.177], [7.881, 0.057, 7.746], [11.695, 2.421, 8.818], [6.793, 8.477, 4.401], [1.671, 3.923, 0.513], [11.459, 0.88, 5.367], [13.847, 12.835, 12.096], [5.132, 13.642, 2.475], [5.554, 11.19, 6.745], [10.629, 13.21, 9.658], [2.106, 12.444, 4.729], [8.779, 12.61, 4.051], [13.076, 12.891, 2.463], [11.497, 4.714, 14.13], [11.377, 5.796, 6.405], [9.561, 4.546, 2.994], [1.48, 3.437, 9.442]]}}, "run_times": ["melt and quench on a learned NEP in LAMMPS, and an anneal on PET-MAD-S 1.6, 6 runs (100 atoms): 736 to 927 s each on 4 vCPUs (AMD EPYC, Intel Xeon).", "r²SCAN+rVV10 relaxation in VASP, 6 runs (100 atoms): 537 to 1,765 s each on 16 vCPUs (AMD EPYC, Intel Xeon).", "r²SCAN response to a field in VASP, with no result, 3 runs: 67 to 182 s each on 16 vCPUs (AMD EPYC, Intel Xeon).", "r²SCAN+rVV10 elastic constants in VASP, 6 runs (100 atoms): 1,002 to 1,700 s each on 16 vCPUs (AMD EPYC, Intel Xeon).", "HSE06 levels in VASP, 4 runs (100 atoms): 176 to 259 s each on 16 vCPUs (AMD EPYC, Intel Xeon).", "r²SCAN optical spectrum in VASP, 4 runs (100 atoms): 388 to 1,005 s each on 16 vCPUs (AMD EPYC, Intel Xeon).", "r²SCAN response to a field in VASP (100 atoms): 4,008 s on 16 vCPUs (AMD EPYC).", "r²SCAN+rVV10 force constants in VASP (100 atoms): 1,047 s on 16 vCPUs (AMD EPYC)."]}